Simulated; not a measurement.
{"formula": "CdTeO3", "space_group": "Pnma", "property": "relaxed structure and ground state", "method": {"name": "optB88-vdW", "program": "VASP 6.6.1", "in_general": "The crystal is relaxed with density functional theory in VASP, a plane-wave PAW code, using optB88-vdW, a nonlocal van der Waals functional, with spin. DFT starts from a learned potential's guess (PET-MAD or PET-OMat) where that lies near the starting structure, and from the starting structure too where the guess goes far. A few collinear magnetic orders are tried wherever a moment survives, and the relaxation keeps the starting symmetry unless such an order lowers it. All this is at 0 K, for perfectly ordered crystals, without zero-point energy, spin–orbit coupling or a Hubbard U. VASP gives the energies, forces and stresses, and our own optimiser moves the atoms and the cell, with the stress corrected for the finite cutoff."}, "structure": {"cell": {"a": 7.478, "b": 14.585, "c": 11.147}, "sites": [["Cd", "8d", 0.0381, -0.0001, 0.2325], ["Cd", "8d", 0.2088, 0.1322, 0.9816], ["Te", "4c", 0.1995, 0.25, 0.2351], ["Te", "4c", 0.427, 0.25, 0.7331], ["Te", "8d", 0.1859, 0.0867, 0.5004], ["O", "4c", 0.164, 0.25, 0.8542], ["O", "4c", 0.3549, 0.25, 0.0994], ["O", "8d", 0.0049, 0.6489, 0.3351], ["O", "8d", 0.0568, 0.1522, 0.1732], ["O", "8d", 0.0904, 0.6021, 0.0807], ["O", "8d", 0.1328, 0.5222, 0.591], ["O", "8d", 0.2306, 0.5071, 0.8698]], "relaxed_in": "optB88-vdW", "starting_structure": "a measured one from the Crystallography Open Database", "before_relaxation": {"space_group": "Pnma", "cell": {"a": 7.458, "b": 14.522, "c": 11.046}, "sites": [["Cd", "8d", 0.0352, 0.0007, 0.2329], ["Cd", "8d", 0.2169, 0.133, 0.98], ["Te", "4c", 0.1909, 0.25, 0.2336], ["Te", "4c", 0.4254, 0.25, 0.7301], ["Te", "8d", 0.194, 0.085, 0.5002], ["O", "4c", 0.16, 0.25, 0.8448], ["O", "4c", 0.3478, 0.25, 0.0982], ["O", "8d", 0.0145, 0.6492, 0.3335], ["O", "8d", 0.0596, 0.1525, 0.1743], ["O", "8d", 0.0875, 0.5951, 0.074], ["O", "8d", 0.1376, 0.5192, 0.5932], ["O", "8d", 0.2314, 0.508, 0.8686]]}}, "values": {"volume_Å3_per_atom": 15.2, "density_g_per_cm3": 6.29, "formation_energy_eV_per_atom": -1.26, "band_gap_eV": 2.62, "least_direct_gap_eV": 2.72, "magnetic_order": "none"}, "measured": ["Measured at 293 K: a = 7.458 Å, b = 14.522 Å and c = 11.046 Å (Poupon et al., Dalton Transactions, 2017; COD 7041643). The relaxed volume is 1.6% larger. In the measured cell, the relaxed fractional coordinates put every atom within 0.13 Å of its measured place."], "notes_on_the_results": {"notes": ["Relaxed CdTeO₃: space group Pnma, 80 atoms in the primitive cell, 15.20 Å³ per atom, 6.29 g/cm³", "Neighbours: Cd1 has 7 O (6 at 2.29 to 2.47 and 1 at 2.94 Å). Cd2 has 7 O at 2.25 to 2.70 Å. Te1 and Te3 have 3 O at 1.91 to 1.96 Å [TeO₃ trigonal pyramid]. Te2 has 4 O (2 at 1.93, 1 at 2.02 and 1 at 2.38 Å). O1 has 2 Te at 2.02 and 2.38 Å and 2 Cd at 2.25 Å. O2, O3 and O4 have 1 Te at 1.91 to 1.93 Å and 2 Cd at 2.32 to 2.70 Å. O5 has 1 Te at 1.91 Å and 2 Cd at 2.29 and 2.38 Å. O6 has 1 Te at 1.92 Å and 3 Cd (1 at 2.34, 1 at 2.37 and 1 at 2.94 Å). O7 has 1 Te at 1.96 Å and 3 Cd (2 at 2.31 and 1 at 2.39 Å). The shortest Cd–Cd distance is 3.44 Å.", "Formation energy: −1.260 eV per atom, from hcp Cd (space group P6_3/mmc), trigonal Te (space group P3_121) and O₂ molecules.", "Magnetism: no moments survive from a start with parallel spins.", "Band gap (optB88-vdW): 2.62 eV, indirect, from Γ to a point near k = (0.33, 0, 0). At their nearest, the two edges' k-points lie 0.28 Å⁻¹ apart. The least direct gap is 2.72 eV, at the zone-boundary point k = (0, 0.5, 0.5). Here k is in the reciprocal axes of the conventional cell."]}, "run_times": {"this_calculation": ["The learned potential PET-MAD, first guess at the structure, which DFT may not use (80 atoms): 26 s on 4 vCPUs (AMD EPYC).", "VASP, optB88-vdW single point, 2 runs (80 atoms): 15 min (4 k-points, spin-polarised, light settings) and 23 min (16 k-points) on 32 vCPUs.", "The learned potential PET-OMat, finite-difference Hessian to precondition DFT's relaxation (80 atoms): 27 s on 4 vCPUs (AMD EPYC).", "VASP, optB88-vdW relaxation (80 atoms, 4 k-points, 4 steps): 29 min on 32 vCPUs (AMD EPYC).", "VASP, optB88-vdW single point with band energies (80 atoms, 12 k-points, bands at 87 k-points): 2.0 h on 32 vCPUs (AMD EPYC).", "Together these used 98 vCPU-hours."]}}